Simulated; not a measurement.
{"material": "amorphous Si₀.₆Sr₀.₄O₁.₆ on 4H-SiC", "family": "amorphous insulators on GaN and silicon carbide", "design": {"channel": "4H-SiC", "host": "Si", "guest": "Sr", "share": 0.4, "nitrogen": 0}, "what": "one cell of amorphous Si₀.₆Sr₀.₄O₁.₆", "formula": "Sr17O69Si26", "method": "Quenched from the melt with the learned potential PET-MAD, which also gave the vibrations, and relaxed with its cell in r²SCAN (our DFT code). The gap with vibrations is from one snapshot, so its difference from the gap at rest is noisy. A gap is at Γ. It passes over one filled level for every 20 anions, and up to as many empty ones that are spread over fewer than ten atoms. The optical permittivity is from r²SCAN in VASP.", "check_against_measurements": {"summary": "Barriers for holes were compared with 18 photoemission values from three groups, mostly of simple oxides on GaN. A change of insulator within one group's values was 0.63 eV off, against 1.03 eV for predicting no change, but among the metal oxides alone it was hardly better than predicting no change. Barriers for electrons failed the same check (1.6 eV off, no better than no change), and oxynitrides, the interface's own dipole and the other properties are unchecked.", "properties": {"barrier for holes": {"bar": "missed, with an error in a change of 0.63 eV, where 0.5 was allowed and predicting no change gives 1.03", "least_change_taken_as_resolved": "0.65 eV"}}, "failed": {"barrier for electrons": "an error in a change of 1.63 eV, against a bar of 0.50 and 1.60 for predicting no change"}}, "known_limit": "Against 12 measured cases on GaN and SiC, ten of this method's conduction edges were within about 0.8 eV, as often high as low. MgO's was about 3 eV too low, and that of an oxide of Al and Ti 1.5 eV too high. So a change in the barrier for electrons between insulators was no better than predicting none.", "caveats": ["By our own rule, a cell is partly crystallised if its cations' strongest Bragg peak is over half a perfect crystal's. Glassy ones have 0.15 to 0.4 of it, and some lie between.", "The hybrid's gaps of these glasses can miss those of real films by about 2 eV either way. Silica's is 9.9 eV against a measured 8.9 (Afanas'ev and Stesmans, 2000), and MgO's barriers on GaN are 2.3 eV for holes and 0.1 for electrons, against a measured 1.2 and 2.8 (Supardan and colleagues, 2019)."], "quench_ps": 14.4, "partly_crystallised": false, "density_g_cm3": 3.419, "optical_permittivity_zz": 2.588, "gap_ev": {"r2scan": 4.913, "hse06": 5.995, "dielectric_dependent_pbe0": 8.081, "dielectric_dependent_pbe0_with_vibrations": 7.772}, "cations": {"Si": {"anions_around": 4.038, "median_bond_angstrom": 1.635}, "Sr": {"anions_around": 6.941, "median_bond_angstrom": 2.612}}, "largest_force_left_ev_angstrom": 0.041, "structure_from_learned_potential": {"lattice_angstrom": [[11.83, 0.0, 0.0], [0.0, 11.83, 0.0], [0.0, 0.0, 11.83]], "sites_fractional": [["O", 0.5075, 0.3412, 0.6349], ["Si", 0.4725, 0.6079, 0.2365], ["Si", 0.1922, 0.1045, 0.9215], ["Si", 0.9328, 0.2799, 0.3286], ["Si", 0.7052, 0.8869, 0.8352], ["O", 0.5122, 0.9334, 0.2591], ["O", 0.9991, 0.3249, 0.215], ["O", 0.5024, 0.0313, 0.0579], ["Sr", 0.9471, 0.6879, 0.881], ["O", 0.4527, 0.7195, 0.9962], ["O", 0.4029, 0.8914, 0.8688], ["Sr", 0.2868, 0.5688, 0.0012], ["Si", 0.5441, 0.3887, 0.1198], ["O", 0.7057, 0.0299, 0.5813], ["O", 0.6627, 0.0914, 0.1921], ["O", 0.3228, 0.1424, 0.9525], ["O", 0.1755, 0.6716, 0.638], ["O", 0.4448, 0.6998, 0.7664], ["O", 0.3667, 0.6947, 0.2009], ["Si", 0.2256, 0.133, 0.6556], ["Sr", 0.1951, 0.2765, 0.1618], ["Sr", 0.9426, 0.01, 0.7389], ["Si", 0.1017, 0.8781, 0.0177], ["Si", 0.5133, 0.2464, 0.333], ["O", 0.1219, 0.8993, 0.1498], ["O", 0.4679, 0.2486, 0.8334], ["Sr", 0.9375, 0.4568, 0.5924], ["O", 0.1919, 0.6061, 0.3187], ["O", 0.7264, 0.3272, 0.8881], ["Si", 0.2019, 0.5472, 0.7006], ["O", 0.8191, 0.2221, 0.2746], ["Si", 0.0444, 0.7278, 0.6435], ["O", 0.1965, 0.0689, 0.3704], ["O", 0.3427, 0.5291, 0.6819], ["O", 0.45, 0.5085, 0.8879], ["O", 0.9723, 0.9032, 0.9673], ["Sr", 0.3592, 0.8844, 0.0827], ["O", 0.7985, 0.8348, 0.7557], ["Sr", 0.714, 0.8444, 0.2551], ["O", 0.1705, 0.5511, 0.832], ["Si", 0.6148, 0.426, 0.6215], ["O", 0.5285, 0.8964, 0.5899], ["Si", 0.8516, 0.8998, 0.0396], ["Si", 0.5292, 0.0478, 0.1876], ["O", 0.7591, 0.9543, 0.9455], ["O", 0.5739, 0.5352, 0.7027], ["O", 0.8234, 0.6286, 0.4736], ["O", 0.5131, 0.1186, 0.6527], ["Sr", 0.6472, 0.6445, 0.0238], ["Si", 0.7732, 0.423, 0.9739], ["O", 0.6235, 0.9837, 0.7804], ["O", 0.6656, 0.4313, 0.0691], ["O", 0.8583, 0.9651, 0.1551], ["O", 0.2871, 0.3556, 0.9701], ["O", 0.5726, 0.3399, 0.2444], ["Si", 0.802, 0.9775, 0.5019], ["Sr", 0.0134, 0.9725, 0.3098], ["O", 0.0066, 0.1756, 0.3786], ["O", 0.4631, 0.4997, 0.1443], ["O", 0.8988, 0.5288, 0.1905], ["O", 0.1302, 0.7469, 0.9937], ["O", 0.0047, 0.7637, 0.5156], ["O", 0.1437, 0.448, 0.6304], ["O", 0.0872, 0.4662, 0.074], ["Sr", 0.2981, 0.4274, 0.4801], ["O", 0.6008, 0.6499, 0.235], ["O", 0.7767, 0.0219, 0.3707], ["Si", 0.3034, 0.6787, 0.3328], ["Si", 0.4751, 0.7804, 0.8773], ["Si", 0.5875, 0.0028, 0.6466], ["O", 0.6267, 0.1863, 0.3879], ["O", 0.8967, 0.3762, 0.4123], ["O", 0.2793, 0.0164, 0.6196], ["O", 0.8868, 0.3705, 0.0313], ["O", 0.305, 0.7928, 0.4002], ["O", 0.727, 0.3609, 0.6695], ["Si", 0.4509, 0.5583, 0.7655], ["Sr", 0.7442, 0.4937, 0.3355], ["Si", 0.4539, 0.2332, 0.6957], ["Sr", 0.2698, 0.8473, 0.7232], ["O", 0.9099, 0.779, 0.3187], ["O", 0.1879, 0.2972, 0.3701], ["O", 0.4273, 0.2939, 0.4182], ["Sr", 0.0447, 0.6759, 0.1994], ["O", 0.1082, 0.1793, 0.9939], ["O", 0.1363, 0.1814, 0.5629], ["O", 0.7819, 0.8387, 0.4857], ["O", 0.7938, 0.5451, 0.9242], ["O", 0.4862, 0.291, 0.0424], ["O", 0.6162, 0.7875, 0.8718], ["Si", 0.3854, 0.2681, 0.9449], ["Si", 0.797, 0.2898, 0.7695], ["Si", 0.1421, 0.1815, 0.4224], ["Sr", 0.3765, 0.9742, 0.4342], ["O", 0.9212, 0.3418, 0.7647], ["O", 0.4545, 0.1482, 0.2517], ["O", 0.7887, 0.1562, 0.7755], ["O", 0.1626, 0.124, 0.7833], ["O", 0.8116, 0.7701, 0.0553], ["O", 0.4134, 0.5846, 0.3613], ["Si", 0.7243, 0.1328, 0.3078], ["Si", 0.8863, 0.745, 0.448], ["O", 0.9603, 0.6329, 0.6905], ["O", 0.1835, 0.9664, 0.9429], ["Si", 0.9671, 0.4307, 0.129], ["Sr", 0.6606, 0.7085, 0.6058], ["Sr", 0.0878, 0.3595, 0.8759], ["Sr", 0.6399, 0.1339, 0.9352], ["O", 0.32, 0.234, 0.6696], ["O", 0.927, 0.0016, 0.5365], ["O", 0.0587, 0.8343, 0.7269], ["O", 0.6363, 0.4837, 0.5041]]}, "structure_after_r2scan": {"lattice_angstrom": [[11.547, 0.28, -0.026], [0.28, 12.088, 0.074], [-0.026, 0.074, 11.573]], "sites_fractional": [["O", 0.4889, 0.3184, 0.5971], ["Si", 0.4775, 0.6249, 0.2295], ["Si", 0.1988, 0.109, 0.9322], ["Si", 0.9079, 0.2953, 0.3194], ["Si", 0.7296, 0.8767, 0.8328], ["O", 0.4924, 0.9573, 0.2536], ["O", 0.9844, 0.3459, 0.2125], ["O", 0.5093, 0.0167, 0.034], ["Sr", 0.9942, 0.6834, 0.8902], ["O", 0.5052, 0.7081, 0.0116], ["O", 0.4174, 0.8277, 0.8409], ["Sr", 0.267, 0.5692, 0.0324], ["Si", 0.5284, 0.4178, 0.0587], ["O", 0.674, 0.0471, 0.5793], ["O", 0.6484, 0.1002, 0.1775], ["O", 0.331, 0.1507, 0.9465], ["O", 0.1813, 0.6299, 0.6218], ["O", 0.5286, 0.6367, 0.7879], ["O", 0.3661, 0.7176, 0.2097], ["Si", 0.2026, 0.1164, 0.6542], ["Sr", 0.2056, 0.2642, 0.1939], ["Sr", 0.9808, 0.9814, 0.7251], ["Si", 0.1176, 0.8906, 0.0353], ["Si", 0.4849, 0.2727, 0.2681], ["O", 0.1188, 0.908, 0.1716], ["O", 0.3805, 0.301, 0.7999], ["Sr", 0.9888, 0.4268, 0.5721], ["O", 0.198, 0.6245, 0.334], ["O", 0.7483, 0.3101, 0.8735], ["Si", 0.2165, 0.5294, 0.7208], ["O", 0.7976, 0.2345, 0.263], ["Si", 0.053, 0.702, 0.6422], ["O", 0.1951, 0.1189, 0.3688], ["O", 0.3601, 0.5288, 0.7216], ["O", 0.4532, 0.4881, 0.9378], ["O", 0.9922, 0.9225, 0.9705], ["Sr", 0.3794, 0.8679, 0.0555], ["O", 0.8357, 0.8311, 0.759], ["Sr", 0.6974, 0.866, 0.2667], ["O", 0.1668, 0.5527, 0.8478], ["Si", 0.6117, 0.3803, 0.6306], ["O", 0.4713, 0.9534, 0.6027], ["Si", 0.8717, 0.9006, 0.0432], ["Si", 0.5142, 0.0567, 0.1633], ["O", 0.7669, 0.94, 0.9512], ["O", 0.5769, 0.4313, 0.7575], ["O", 0.8128, 0.6471, 0.4839], ["O", 0.5216, 0.1366, 0.7265], ["Sr", 0.7112, 0.6464, 0.0526], ["Si", 0.7738, 0.4241, 0.9386], ["O", 0.6322, 0.9629, 0.7791], ["O", 0.6623, 0.4484, 0.0252], ["O", 0.8537, 0.9651, 0.1598], ["O", 0.2741, 0.3574, 0.0049], ["O", 0.5622, 0.3479, 0.1848], ["Si", 0.7789, 0.9947, 0.5046], ["Sr", 0.9951, 0.9895, 0.318], ["O", 0.9863, 0.1922, 0.3756], ["O", 0.4633, 0.5224, 0.141], ["O", 0.8599, 0.5419, 0.1874], ["O", 0.158, 0.7624, 0.0131], ["O", 0.997, 0.7659, 0.5276], ["O", 0.1775, 0.4163, 0.6677], ["O", 0.0647, 0.5121, 0.0847], ["Sr", 0.3029, 0.4455, 0.4699], ["O", 0.6062, 0.6684, 0.239], ["O", 0.7481, 0.0456, 0.3716], ["Si", 0.312, 0.6927, 0.3466], ["Si", 0.5175, 0.7412, 0.8783], ["Si", 0.5683, 0.0185, 0.6651], ["O", 0.5848, 0.2142, 0.357], ["O", 0.8686, 0.3857, 0.4092], ["O", 0.2104, 0.9908, 0.6182], ["O", 0.8919, 0.3938, 0.0151], ["O", 0.317, 0.794, 0.4323], ["O", 0.7177, 0.2899, 0.6522], ["Si", 0.4754, 0.5146, 0.8033], ["Sr", 0.7183, 0.5195, 0.3621], ["Si", 0.4276, 0.2345, 0.6877], ["Sr", 0.3075, 0.8179, 0.6635], ["O", 0.898, 0.7953, 0.3287], ["O", 0.1408, 0.3353, 0.4191], ["O", 0.374, 0.334, 0.3198], ["Sr", 0.0317, 0.6903, 0.2112], ["O", 0.1128, 0.1826, 0.0082], ["O", 0.1008, 0.182, 0.5779], ["O", 0.7647, 0.8592, 0.4917], ["O", 0.795, 0.5403, 0.8761], ["O", 0.4977, 0.2942, 0.995], ["O", 0.6568, 0.7699, 0.8695], ["Si", 0.3687, 0.2798, 0.9401], ["Si", 0.8148, 0.2569, 0.7548], ["Si", 0.1152, 0.2076, 0.4386], ["Sr", 0.3587, 0.9907, 0.4242], ["O", 0.9284, 0.326, 0.7379], ["O", 0.43, 0.1661, 0.1984], ["O", 0.8269, 0.1278, 0.7827], ["O", 0.1644, 0.1275, 0.792], ["O", 0.8713, 0.767, 0.0586], ["O", 0.4265, 0.5965, 0.3622], ["Si", 0.6976, 0.1526, 0.2961], ["Si", 0.871, 0.7621, 0.4603], ["O", 0.9654, 0.6111, 0.6877], ["O", 0.2052, 0.9757, 0.9655], ["Si", 0.949, 0.4545, 0.1282], ["Sr", 0.7434, 0.6293, 0.6871], ["Sr", 0.0793, 0.3554, 0.8815], ["Sr", 0.6535, 0.126, 0.929], ["O", 0.3208, 0.1806, 0.6223], ["O", 0.9098, 0.0132, 0.5309], ["O", 0.0889, 0.7929, 0.734], ["O", 0.6413, 0.4806, 0.5494]]}, "run_times": ["r²SCAN and HSE06 on the channel's crystal in our DFT code (8 atoms): 8 s on 16 vCPUs (Intel Xeon).", "melt, quench and vibrations of the glass with PET-MAD, 6 runs (112 atoms): 1,061 to 1,990 s each on 4 vCPUs (AMD EPYC, Intel Xeon).", "r²SCAN relaxation of the glass in our DFT code, 6 runs (112 atoms): 178 to 519 s each on 16 vCPUs (AMD EPYC, Intel Xeon).", "levels of the glass in our DFT code, once with HSE06 and twice with dielectric-dependent PBE0, 6 runs (112 atoms): 252 to 807 s each on 16 vCPUs (AMD EPYC).", "melt and quench of the insulator on the channel with PET-MAD, 10 runs (284 atoms): 754 to 1,979 s each on 16 vCPUs (AMD EPYC, Intel Xeon).", "r²SCAN relaxation of the stack in our DFT code, 10 runs (380 atoms): 244 to 595 s each on 16 vCPUs (AMD EPYC, Intel Xeon)."]}